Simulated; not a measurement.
{"title": "Pd dissolved in TiN", "series": ["Guests in TiN, between the sites", "Guests in TiN, on the N site", "Guests in TiN, on the Ti site", "Pd in conducting nitrides, between the sites", "Pd in conducting nitrides, on a metal's site", "Pd in conducting nitrides, on a non-metal's site"], "method": "Plane-wave PAW DFT in our DFT code, in a neutral periodic cell of the ideal crystal, of fixed size, at 0 K, with no zero-point energy or spin–orbit coupling. The learned potential PET-OMat-S 1.0 proposed starting structures, and gives none of the values. r²SCAN relaxed them with quicker settings: a 2×2×2 k-mesh, a smearing of 0.2 eV, coarser grids, larger cores for a host's late metals, and plane waves that fade out around 390 eV. r²SCAN's energies are single points at those structures, on a 6×6×6 mesh (interpolated from a coarser one) with that cutoff at 510 eV and a search for lower electronic and magnetic states, and are extrapolated from a smearing of 0.1 eV to none. PBEsol, RPBE and optB86b-vdW gave single points on the coarse mesh, with spin only where r²SCAN has moments and with those structures stretched to each one's own lattice, and take r²SCAN's correction for the mesh.", "definitions": "A solution energy is that of putting one guest atom in the crystal, and is positive where that costs energy. The guest comes from face-centred cubic Pd. A removed host atom goes to a reservoir at either of two limits. Each is where the host meets that pure element (hexagonal close-packed Ti; N₂ gas) or, if that comes first, where the other element's vacancies cost nothing. Each method has its own limits, which are named as in r²SCAN. These are outer bounds, which ignore antisites, the host's other compounds and any that the guest would form. A relaxation volume is by how much the defect would swell a free crystal, from the cell's pressure. The strain energy is roughly what that swelling would take off the solution energy, and hasn't been taken off. A route's highest saddle includes the making of any vacancy, and so is its activation energy in equilibrium, along its easiest direction. Routes and sites that aren't listed aren't compared, and may be lower.", "known_errors": "These solution energies haven't been checked against measurements. Interstitials' barriers in compounds haven't been checked against measurements. In compounds, activation energies were on average 51% off the measured ones, and 9 of 10 were too high. That misses our mark for the values. In tests, a final mesh 1.6 times as dense moved 9 solution energies by 0.03 eV on average (0.9% of their size, and 0.06 eV at most). Cells of twice the size moved 15 solution energies by 0.05 eV on average (1.4% of their size, and 0.19 eV at most). VASP in our DFT code's place moved 9 solution energies by 0.01 eV on average (0.3% of their size, and 0.03 eV at most).", "host": {"name": "TiN", "structure": "rock salt", "space_group": "Fm-3m (225)", "r²SCAN lattice constants, Å": [4.232, 4.232, 4.232], "r²SCAN bulk modulus, GPa": 296, "supercell": "128 sites, at least 11.97 Å from their images", "formation energy, eV per atom": {"r²SCAN": -1.95, "PBEsol": -1.93, "RPBE": -1.52, "optB86b-vdW": -1.94}, "r²SCAN mean Bader charges, e": {"Ti": 1.83, "N": -1.83}, "r²SCAN chemical potentials, in eV from the pure elements'": {"Ti-rich (where N vacancies cost nothing)": {"Ti": -0.89, "N": -3.01}, "N-rich (where Ti vacancies cost nothing)": {"Ti": -3.11, "N": -0.8}}}, "sites": {"on the Ti site": {"solution energy, eV": {"against pure Ti": {"r²SCAN": 6.18, "PBEsol": 6.35, "RPBE": 5.81, "optB86b-vdW": 6.24}, "Ti-rich (where N vacancies cost nothing)": {"r²SCAN": 5.29, "PBEsol": 5.26, "RPBE": 4.82, "optB86b-vdW": 5.29}, "N-rich (where Ti vacancies cost nothing)": {"r²SCAN": 3.07, "PBEsol": 2.72, "RPBE": 3.06, "optB86b-vdW": 2.78}}, "agreement": "r²SCAN, PBEsol, RPBE and optB86b-vdW put its value against pure Ti from 5.81 to 6.35 eV, a spread of 9% of r²SCAN's value.", "in r²SCAN": {"guest's nearest atoms' distances, Å": {"N": [2.0, 2.26, 2.27, 2.34, 2.35, 2.59]}, "guest's Bader charge, e": 0.28, "guest's Bader volume, Å³": 13.3, "guest's moment, μB": 0.0, "relaxation volume, Å³": 5.1, "those distances in the perfect crystal, Å": {"N": [2.12, 2.12, 2.12, 2.12, 2.12, 2.12]}, "guest's distance from the site, Å": 0.37, "largest move of a host atom, Å": 0.25, "strain energy of the fixed cell, eV": 0.02, "atoms around the guest (x y z from it, Å)": "N 0.06 0.07 2.00; N 0.04 -2.22 -0.40; N -2.23 0.05 -0.40; N 2.31 0.06 -0.40; N 0.05 2.31 -0.39; N 0.04 0.05 -2.59; Ti 0.05 -2.06 1.75; Ti -2.07 0.05 1.75; Ti 2.15 0.05 1.73; Ti 0.04 2.16 1.73; Ti -2.05 -2.04 -0.37; Ti 2.14 -2.04 -0.37; Ti -2.05 2.15 -0.37; Ti 2.14 2.15 -0.37; Ti 0.05 -2.04 -2.46; Ti -2.04 0.05 -2.46; Ti 2.13 0.05 -2.46; Ti 0.04 2.14 -2.46; N -2.07 -2.06 1.75; N 2.15 -2.06 1.75; N -2.07 2.16 1.75"}}, "on the N site": {"solution energy, eV": {"against pure N": {"r²SCAN": 7.04, "PBEsol": 6.85, "RPBE": 5.99, "optB86b-vdW": 6.78}, "Ti-rich (where N vacancies cost nothing)": {"r²SCAN": 4.03, "PBEsol": 4.08, "RPBE": 3.94, "optB86b-vdW": 3.85}, "N-rich (where Ti vacancies cost nothing)": {"r²SCAN": 6.24, "PBEsol": 6.62, "RPBE": 5.71, "optB86b-vdW": 6.36}}, "agreement": "r²SCAN, PBEsol, RPBE and optB86b-vdW put its value against pure N from 5.99 to 7.04 eV, a spread of 15% of r²SCAN's value.", "in r²SCAN": {"guest's nearest atoms' distances, Å": {"Ti": [2.36, 2.36, 2.36, 2.36, 2.36, 2.36], "N": [3.01, 3.01, 3.01, 3.01, 3.01, 3.01, 3.01, 3.01, 3.01, 3.01, 3.01, 3.01]}, "guest's Bader charge, e": -1.08, "guest's Bader volume, Å³": 16.8, "guest's moment, μB": 0.0, "relaxation volume, Å³": 14.1, "those distances in the perfect crystal, Å": {"Ti": [2.12, 2.12, 2.12, 2.12, 2.12, 2.12]}, "guest's distance from the site, Å": 0.0, "largest move of a host atom, Å": 0.24, "strain energy of the fixed cell, eV": 0.15, "atoms around the guest (x y z from it, Å)": "Ti 0.00 2.36 0.00; Ti -2.36 0.00 0.00; Ti 0.00 0.00 -2.36; Ti 0.00 0.00 2.36; Ti 0.00 -2.36 0.00; Ti 2.36 0.00 0.00; N -2.13 0.00 -2.13; N -2.13 -2.13 0.00; N 2.13 2.13 0.00; N 0.00 -2.13 -2.13; N 0.00 2.13 2.13; N 2.13 0.00 2.13; N -2.13 2.13 0.00; N 0.00 2.13 -2.13; N -2.13 0.00 2.13; N 2.13 0.00 -2.13; N 2.13 -2.13 0.00; N 0.00 -2.13 2.13"}}, "added, as an interstitial": {"solution energy, eV": {"r²SCAN": 10.18, "PBEsol": 10.26, "RPBE": 9.58, "optB86b-vdW": 10.1}, "agreement": "r²SCAN, PBEsol, RPBE and optB86b-vdW put it from 9.58 to 10.26 eV, a spread of 7% of r²SCAN's value.", "in r²SCAN": {"form": "The guest lies off the sites, 1.83 Å from the nearest.", "guest's nearest atoms' distances, Å": {"N": [2.07, 2.07, 2.07, 2.08], "Ti": [2.25, 2.26, 2.26, 2.26]}, "guest's Bader charge, e": 0.06, "guest's Bader volume, Å³": 11.8, "guest's moment, μB": 0.0, "relaxation volume, Å³": 26.1, "atoms around the guest (x y z from it, Å)": "N -1.20 1.20 1.20; N 1.20 1.19 -1.20; N 1.20 -1.20 1.19; N -1.20 -1.20 -1.20; Ti -1.30 1.30 -1.30; Ti 1.30 1.30 1.30; Ti -1.30 -1.31 1.30; Ti 1.30 -1.30 -1.30", "strain energy of the fixed cell, eV": 0.52}}}, "compared": {"Ti-rich (where N vacancies cost nothing)": {"lowest of these sites": {"r²SCAN": "N site", "PBEsol": "N site", "RPBE": "N site", "optB86b-vdW": "N site"}, "each route's highest saddle over the guest on its lowest site, or in a pair with a vacancy where that lies lower, eV": {"as an interstitial": {"r²SCAN": 6.77, "PBEsol": 6.76, "RPBE": 6.21, "optB86b-vdW": 6.8}, "by N vacancies": {"r²SCAN": 3.61, "PBEsol": 3.57, "RPBE": 3.17, "optB86b-vdW": 3.52}}, "such a pair's depth under the lowest site, with its vacancy paid for and with no clusters, eV": {"on N sites": {"r²SCAN": 0.05, "PBEsol": 0.05, "RPBE": 0.04, "optB86b-vdW": 0.04}}, "lowest of these routes": {"r²SCAN": "by N vacancies", "PBEsol": "by N vacancies", "RPBE": "by N vacancies", "optB86b-vdW": "by N vacancies"}}, "N-rich (where Ti vacancies cost nothing)": {"lowest of these sites": {"r²SCAN": "Ti site", "PBEsol": "Ti site", "RPBE": "Ti site", "optB86b-vdW": "Ti site"}, "each route's highest saddle over the guest on its lowest site, eV": {"as an interstitial": {"r²SCAN": 7.68, "PBEsol": 8.06, "RPBE": 7.05, "optB86b-vdW": 7.83}, "by N vacancies": {"r²SCAN": 8.95, "PBEsol": 9.95, "RPBE": 7.54, "optB86b-vdW": 9.58}}, "lowest of these routes": {"r²SCAN": "as an interstitial", "PBEsol": "as an interstitial", "RPBE": "as an interstitial", "optB86b-vdW": "as an interstitial"}}}, "run_times": ["r²SCAN relaxation of the perfect supercell, in our DFT code (128 atoms): 56 s on 16 vCPUs (AMD EPYC).", "r²SCAN single points at the full cutoff, on the fine mesh with a search for lower electronic states, and on the coarse mesh, in our DFT code, 5 runs (128 to 129 atoms): 344 to 900 s each on 32 vCPUs (AMD EPYC, Intel Xeon).", "single points in PBEsol, RPBE, optB86b-vdW, in our DFT code, 4 runs (128 to 129 atoms): 128 to 558 s each on 8 vCPUs (AMD EPYC, Intel Xeon).", "relaxations of a reference crystal or molecule in each functional, in our DFT code, 8 runs (1 to 2 atoms): 6 to 22 s each on 8 vCPUs (AMD EPYC, Intel Xeon).", "a search for single sites' forms with the learned potential PET-OMat-S 1.0, which only proposes structures, 2 runs (128 atoms): 89 to 123 s each on 4 vCPUs (AMD EPYC, Intel Xeon).", "r²SCAN relaxations of one site, in our DFT code, 2 runs (128 atoms): 81 to 336 s each on 8 vCPUs (AMD EPYC, Intel Xeon).", "a search for forms and paths with the learned potential PET-OMat-S 1.0, which only proposes structures (129 atoms): 1,001 s on 8 vCPUs (AMD EPYC).", "a stretch of the search for the lowest path, which is many r²SCAN relaxations and elastic bands, in our DFT code (129 atoms): 1,828 s on 16 vCPUs (AMD EPYC)."]}